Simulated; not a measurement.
{"material": "amorphous Ge₂₆As₁₉Sb₁₄Se₄₁", "family": "selector and phase-change alloys", "design": {"base": "Se", "second": "Ge", "second_percent": 26, "third": "As", "third_percent": 19, "fourth": "Sb", "fourth_percent": 14}, "nominal_atomic_percent": {"As": 19.0, "Ge": 26.0, "Sb": 14.0, "Se": 41.0}, "method": "One cell of this glass, which learned potentials quenched from the melt and DFT then relaxed. One cell's values scatter about the glass's. The melts were cooled under a load, which was chosen to bring six trial glasses near their measured densities. So fast a quench leaves more disorder than a real glass has, and the composition may really crystallise or unmix. The cells were relaxed in r²SCAN+rVV10 at one k-point, without spin, first by VASP and then more tightly by our DFT code, which moved this cell's atoms by up to 0.42 Å. The density, the neighbours, the spectrum and HSE06's levels are our DFT code's, of the cells as it left them. The moduli, the formation energy and any dielectric constant are VASP's, of the cells as VASP had left them. A cell counts as relaxed if no force is over 0.15 eV/Å. A learned potential proposes how the ions follow a strain or a field, and directions in which it slides are pinned. That can leave one cell's modulus a fifth too high. The moduli are Voigt's averages, an upper bound. Neighbours are counted within 0.4 Å of the sum of their covalent radii but not across four-membered rings, and their means are over the atoms. The mean bond length averages each kind of bond's median. The formation energy is from the elements' crystals and molecules, whose runs had their own cutoff and k-meshes, with no correction. The electrons' responses are plain r²SCAN's. The spectrum is our DFT code's, of independent electrons on a 2×2×2 mesh, with the empty bands raised by HSE06's shift. Tauc's line is fitted where α is 100,000 to 400,000 per cm. The index is at 1550 nm, from that spectrum alone. The index leaves out the defects' absorption, below the Tauc gap or under 0.25 eV in r²SCAN. From that cut up to the foot of the range of Tauc's fit, or to 0.2 eV above the cut if that is higher, ε₂ is capped by a curve of Tauc's form, (1 − cut/E)², which is scaled to meet the spectrum there, so that ε₂ falls to zero with no step. That shape is a choice. The cut, and the share of ε₂ that the cap keeps, are the whole glass's. A nearly gapless cell's index can be a fifth from the others'. In plain r²SCAN this cell's gap is 0.25 eV at Γ, but it has none on the spectrum's mesh, so a gap at Γ overstates its band gap.", "check_against_measurements": {"summary": "Against measurements on chalcogenide films and glasses, this method's mean error, and its root-mean-square error in a change, were: density 3% low and 4% (32 cases, and 1 with no value); Young's modulus 14% low and 20% (32 cases); index 7% high and 11% (18 cases); dielectric constant κ 4% high and 24% (8 cases, and 2 with no value); Tauc gap 22% low and 29% (27 cases). Over amorphous materials of all sorts, they were 1% high and 2% for 50 bond lengths, and 1% high and 13% for 53 coordination numbers. Between like materials the Tauc gap did no better than predicting no change. There were too few cases to judge dielectric constant κ. No formation energy or thermal conductivity was compared. The check didn't have the cap on the spectrum, or our DFT code's relaxation, spectra and levels, so the errors with those are untested.", "properties": {"density": {"bar": "met", "least_change_taken_as_resolved": "10%"}, "Young's modulus": {"bar": "missed, with an error in a change of 20%, against a bar of 13% and 44% for predicting no change", "least_change_taken_as_resolved": "22%"}, "refractive index": {"bar": "missed, with an error in a change of 11%, against a bar of 3.5% and 22% for predicting no change", "least_change_taken_as_resolved": "13%"}, "mean bond length": {"bar": "missed, with an error in a change of 2.7% among films, against a bar of 2% and 22% for predicting no change", "least_change_taken_as_resolved": "4%"}, "mean coordination number": {"bar": "missed, with an error in a change of 13% (15% among films), against a bar of 10% and 69% for predicting no change", "least_change_taken_as_resolved": "17%"}}, "failed": {"Tauc gap, between like materials": "an error in a change of 29%, against a bar of 9% and 24% for predicting no change"}}, "atoms_in_the_cell": {"As": 18, "Ge": 25, "Sb": 14, "Se": 40}, "density_g_per_cm3": 4.949, "youngs_modulus_gpa": null, "mean_coordination": 2.907, "mean_bond_length_angstrom": 2.509, "formation_energy_ev_per_atom": -0.079, "refractive_index": 3.56, "tauc_gap_ev": 0.709, "bulk_modulus_gpa": null, "shear_modulus_gpa": null, "hse06_gap_between_levels_at_gamma_ev": 0.357, "failures": ["It gave no response to a field. As VASP had left it, its gap in r²SCAN is under 0.25 eV, which is too narrow for a finite field."], "structure_from_the_learned_potential": {"cubic_cell_side_angstrom": 13.967, "positions_angstrom": {"As": [[12.093, 2.65, 2.466], [3.064, 0.846, 1.968], [0.444, 3.542, 2.215], [0.154, 7.924, 9.196], [7.072, 7.65, 6.72], [13.89, 4.565, 5.141], [1.301, 4.974, 11.694], [2.487, 9.756, 11.948], [3.15, 5.901, 10.325], [8.872, 11.29, 11.299], [8.842, 6.716, 0.563], [0.094, 5.863, 7.324], [6.441, 11.922, 11.103], [1.078, 7.928, 6.294], [10.673, 6.009, 6.99], [1.786, 6.487, 13.607], [9.868, 5.835, 4.669], [2.691, 3.029, 12.454]], "Ge": [[9.959, 8.231, 3.24], [3.981, 13.23, 5.743], [7.465, 10.391, 1.472], [8.841, 4.811, 8.177], [4.462, 3.931, 13.921], [3.366, 10.71, 3.317], [1.383, 12.996, 5.525], [10.744, 3.794, 0.783], [7.122, 1.723, 10.787], [2.466, 8.237, 10.025], [8.774, 3.378, 11.636], [7.086, 12.466, 4.251], [2.278, 2.673, 8.24], [0.902, 12.55, 1.14], [9.493, 11.242, 8.904], [12.832, 9.182, 0.555], [2.347, 5.122, 8.121], [6.617, 12.856, 8.856], [0.6, 8.509, 12.858], [13.851, 5.601, 0.904], [11.549, 3.99, 4.532], [1.455, 2.093, 0.408], [9.499, 8.12, 6.901], [3.729, 8.203, 6.37], [7.974, 5.648, 12.463]], "Sb": [[7.21, 5.429, 5.09], [9.557, 0.435, 5.477], [4.642, 2.79, 3.221], [11.966, 13.663, 10.471], [3.523, 1.223, 10.112], [10.906, 0.066, 2.069], [13.373, 9.869, 7.503], [6.758, 6.247, 9.004], [6.284, 7.194, 1.325], [1.621, 6.912, 3.814], [1.428, 11.906, 10.678], [3.654, 12.14, 1.036], [10.451, 9.158, 13.251], [0.003, 1.947, 5.872]], "Se": [[12.913, 7.834, 11.244], [1.413, 11.398, 8.107], [2.768, 2.081, 5.968], [10.458, 9.529, 5.253], [7.381, 8.849, 3.351], [9.872, 13.329, 11.965], [10.235, 3.663, 9.803], [5.322, 3.057, 10.018], [6.252, 9.299, 13.744], [6.506, 12.527, 1.822], [7.584, 3.418, 6.632], [5.549, 5.776, 12.798], [10.36, 9.058, 8.915], [9.742, 10.907, 1.092], [13.217, 7.426, 2.425], [3.465, 4.819, 1.924], [0.158, 0.287, 13.502], [12.935, 11.414, 11.315], [11.471, 13.021, 4.356], [1.368, 10.751, 4.563], [10.024, 2.123, 13.245], [11.088, 2.441, 6.316], [5.831, 0.551, 4.899], [5.084, 11.033, 5.05], [4.319, 13.204, 8.219], [5.838, 2.235, 0.88], [11.182, 12.761, 8.137], [4.236, 8.961, 8.679], [3.94, 5.706, 6.446], [11.948, 5.364, 13.448], [8.807, 4.652, 1.845], [3.329, 8.48, 2.478], [8.324, 7.317, 10.857], [1.003, 0.174, 3.111], [6.264, 0.013, 12.27], [8.878, 1.355, 3.119], [13.93, 2.152, 8.453], [8.066, 0.751, 8.836], [12.941, 11.256, 1.768], [7.61, 11.267, 7.422]]}}, "structure_relaxed_by_dft": {"cubic_cell_side_angstrom": 13.913, "positions_angstrom": {"As": [[12.057, 2.449, 2.326], [3.171, 0.646, 2.115], [0.467, 3.276, 2.17], [0.289, 8.018, 9.335], [6.937, 7.769, 6.652], [13.672, 4.579, 5.473], [1.194, 4.946, 11.853], [2.192, 9.704, 12.276], [3.113, 5.885, 10.622], [8.807, 11.399, 11.087], [9.007, 6.91, 0.413], [0.101, 6.012, 7.837], [6.392, 12.152, 10.992], [1.149, 7.795, 6.464], [10.592, 6.205, 6.56], [1.743, 6.502, 13.714], [9.689, 5.963, 4.289], [2.686, 2.999, 12.539]], "Ge": [[9.997, 8.339, 3.109], [3.974, 13.148, 5.651], [7.199, 10.359, 1.192], [8.849, 4.94, 7.829], [4.55, 3.817, 0.07], [3.423, 10.353, 3.281], [1.378, 12.851, 5.386], [10.695, 3.759, 0.746], [7.244, 1.937, 10.6], [2.557, 8.249, 10.347], [8.997, 3.566, 11.378], [7.043, 12.364, 4.113], [2.193, 2.634, 8.384], [0.797, 12.197, 1.207], [9.478, 11.378, 8.722], [12.307, 8.869, 0.827], [2.323, 5.107, 8.438], [6.532, 12.999, 8.689], [0.225, 8.397, 13.009], [0.01, 5.514, 1.188], [11.554, 4.128, 4.208], [1.599, 1.775, 0.488], [9.38, 8.276, 6.713], [3.744, 8.22, 6.674], [8.15, 5.723, 12.377]], "Sb": [[7.038, 5.664, 4.824], [9.604, 0.53, 5.344], [4.636, 2.92, 3.46], [12.02, 13.53, 10.426], [3.527, 1.363, 10.365], [10.896, 13.746, 1.963], [13.373, 9.755, 7.465], [6.751, 6.249, 8.831], [6.35, 7.124, 1.193], [1.596, 6.16, 4.333], [1.347, 11.797, 10.739], [3.592, 11.864, 1.006], [10.206, 9.06, 12.941], [13.909, 1.946, 5.828]], "Se": [[12.918, 7.311, 11.158], [1.509, 11.172, 8.192], [2.767, 2.136, 6.111], [10.302, 9.753, 5.129], [7.408, 8.903, 3.11], [9.812, 13.439, 11.762], [10.309, 3.879, 9.424], [5.311, 3.13, 9.836], [5.793, 9.2, 13.626], [6.273, 12.486, 1.694], [7.505, 3.602, 6.292], [5.702, 5.528, 12.702], [10.239, 9.137, 8.784], [9.285, 11.055, 0.438], [13.532, 7.174, 2.862], [3.575, 4.876, 1.949], [0.215, 0.07, 13.461], [12.807, 11.185, 11.209], [11.593, 13.069, 4.351], [1.4, 10.561, 4.519], [10.608, 2.399, 12.694], [11.054, 2.617, 6.107], [5.854, 0.522, 4.883], [5.067, 10.969, 5.021], [4.24, 13.165, 8.119], [5.74, 2.078, 1.154], [11.274, 12.804, 8.021], [4.36, 8.929, 9.044], [3.948, 5.721, 6.815], [11.901, 5.674, 13.856], [8.574, 4.293, 1.477], [3.651, 8.075, 2.936], [8.162, 7.431, 10.73], [0.952, 0.003, 3.072], [6.449, 0.302, 12.184], [8.846, 1.194, 2.958], [13.801, 2.017, 8.43], [8.048, 0.912, 8.626], [12.606, 11.161, 1.709], [7.573, 11.393, 7.286]]}}, "structure_as_vasp_had_left_it": {"cubic_cell_side_angstrom": 13.933, "positions_angstrom": {"As": [[12.114, 2.413, 2.347], [3.227, 0.671, 2.059], [0.492, 3.275, 2.143], [0.304, 8.089, 9.306], [6.947, 7.778, 6.735], [13.703, 4.619, 5.49], [1.225, 4.987, 11.796], [2.288, 9.745, 12.242], [3.14, 5.925, 10.547], [8.803, 11.328, 11.152], [8.906, 6.759, 0.485], [0.065, 6.06, 7.808], [6.364, 12.086, 11.017], [1.078, 7.869, 6.426], [10.575, 6.149, 6.698], [1.768, 6.495, 13.706], [9.663, 5.96, 4.427], [2.67, 3.025, 12.531]], "Ge": [[9.973, 8.304, 3.193], [4.018, 13.191, 5.642], [7.279, 10.329, 1.233], [8.802, 4.901, 7.94], [4.513, 3.829, 0.103], [3.494, 10.431, 3.222], [1.421, 12.882, 5.348], [10.777, 3.731, 0.762], [7.167, 1.879, 10.63], [2.58, 8.295, 10.292], [8.864, 3.508, 11.466], [7.108, 12.406, 4.116], [2.199, 2.658, 8.351], [0.868, 12.217, 1.133], [9.5, 11.346, 8.793], [12.415, 8.976, 0.694], [2.294, 5.141, 8.383], [6.539, 12.956, 8.718], [0.337, 8.437, 12.988], [13.921, 5.488, 1.108], [11.576, 4.188, 4.188], [1.596, 1.77, 0.447], [9.398, 8.238, 6.825], [3.688, 8.261, 6.588], [8.04, 5.705, 12.401]], "Sb": [[7.019, 5.664, 4.93], [9.613, 0.626, 5.309], [4.706, 2.958, 3.517], [12.007, 13.554, 10.496], [3.461, 1.388, 10.385], [10.931, 13.755, 1.938], [13.34, 9.855, 7.502], [6.698, 6.247, 8.896], [6.215, 7.13, 1.308], [1.485, 6.237, 4.275], [1.384, 11.865, 10.74], [3.7, 11.951, 0.967], [10.279, 9.073, 12.925], [0.038, 1.965, 5.77]], "Se": [[12.979, 7.415, 11.162], [1.48, 11.271, 8.182], [2.81, 2.159, 6.063], [10.309, 9.704, 5.215], [7.378, 8.893, 3.178], [9.801, 13.357, 11.844], [10.244, 3.812, 9.548], [5.286, 3.133, 9.864], [5.935, 9.167, 13.63], [6.388, 12.499, 1.674], [7.474, 3.572, 6.375], [5.602, 5.59, 12.773], [10.315, 9.128, 8.874], [9.424, 10.96, 0.562], [13.414, 7.185, 2.732], [3.561, 4.887, 1.997], [0.2, 0.075, 13.435], [12.868, 11.229, 11.274], [11.582, 13.108, 4.358], [1.486, 10.583, 4.497], [10.289, 2.242, 12.908], [11.106, 2.663, 6.103], [5.905, 0.545, 4.87], [5.129, 11.01, 4.99], [4.263, 13.183, 8.112], [5.802, 2.152, 1.168], [11.257, 12.816, 8.096], [4.342, 8.998, 8.946], [3.899, 5.766, 6.738], [11.99, 5.478, 13.642], [8.721, 4.501, 1.626], [3.656, 8.155, 2.798], [8.169, 7.408, 10.771], [1.012, 13.923, 3.016], [6.362, 0.226, 12.194], [8.918, 1.295, 2.895], [13.834, 2.002, 8.376], [8.051, 0.856, 8.69], [12.731, 11.141, 1.773], [7.622, 11.366, 7.317]]}}, "notes_on_the_results": {"why_null": "Values of youngs_modulus_gpa, bulk_modulus_gpa and shear_modulus_gpa that aren't known to be sound are left out."}, "run_times": ["melt and quench on a learned NEP in LAMMPS, and an anneal on PET-MAD-S 1.6, 6 runs (97 to 103 atoms): 877 to 1,126 s each on 4 vCPUs (AMD EPYC).", "r²SCAN+rVV10 relaxation in our DFT code, 6 runs (97 to 103 atoms): 81 to 509 s each on 8 vCPUs (AMD EPYC, Intel Xeon).", "r²SCAN optical spectrum and HSE06 levels in our DFT code, 6 runs (97 to 103 atoms): 112 to 288 s each on 16 vCPUs (AMD EPYC, Intel Xeon)."]}